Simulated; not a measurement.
{"formula": "NaGaGe2O6", "space_group": "C2/c", "property": "effective masses", "method": {"name": "r²SCAN without spin–orbit coupling or phonons, as the bare bands' conductivity masses, averaged over each edge's carriers at 300 K", "program": "The DFT code and BoltzTraP2 26.3.1", "known_error": "We have no test on bands as narrow as its holes', whose masses depend strongly on the functional, and whose real carriers often hop as small polarons, while in our tests the electrons' masses of 12 semiconductors were 8% off HSE06's."}, "notes": ["A carrier's mass is the harmonic mean over directions.", "The distance to the next band is the least at one k-point, among the states within 0.1 eV of the edge.", "Coordinates of k are in the reciprocal axes of the conventional cell.", "The remaining notes are on the crystal's structure and ground state.", "The gap in r²SCAN is typically 20 to 30% too narrow, by our tests."], "values": {"electron_mass_mₑ": 0.35, "electron_masses_by_direction_mₑ": {"at 6° from the normal to the bc plane": 0.33, "across that direction": 0.36}, "electron_density_of_states_mass_mₑ": 0.34, "effective_density_of_conduction_states_at_300_K_per_cm3": 5e+18, "conduction_bottom_at": "Γ", "distance_to_the_next_conduction_band_eV": 2.78, "hole_mass_mₑ": 3.9, "hole_masses_by_direction_mₑ": {"along b": 2.9, "at 6° from [10−1]": 4.1, "at 28° from [101]": 5.4}, "hole_density_of_states_mass_mₑ": 4.2, "effective_density_of_valence_states_at_300_K_per_cm3": 2.1e+20, "valence_top_at": "zone-boundary point k = (1, 0, 0)", "distance_to_the_next_valence_band_eV": 0.01}, "structure": {"cell": {"a": 9.92, "b": 8.81, "c": 5.465, "beta": 107.34}, "sites": [["Na", "4e", 0, 0.1959, 0.25], ["Ga", "4e", 0, 0.593, 0.25], ["Ge", "8f", 0.2116, 0.0962, 0.7734], ["O", "8f", 0.1034, 0.4188, 0.1269], ["O", "8f", 0.1374, 0.0132, 0.9946], ["O", "8f", 0.142, 0.2749, 0.692]], "relaxed_in": "r²SCAN", "starting_structure": "a measured one from the Crystallography Open Database"}, "ground_state": {"method": "r²SCAN", "program": "dft", "energy_above_hull_meV_per_atom": 0, "magnetic_order": "none"}, "run_times": {"this_property": ["r²SCAN single point with band energies, 5 runs (20 atoms, 45 k-points): from 10 s (bands at 84 k-points) to 19 s (bands at 298 k-points) on 16 vCPUs (AMD EPYC), summing to 71 s.", "BoltzTraP2, band interpolation and Boltzmann transport (20 atoms, 6 bands, 604 irreducible k-points): 10 s on 4 vCPUs (AMD EPYC).", "Together these used 20 vCPU-minutes."]}}